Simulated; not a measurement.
{"property": "XPS core-level shifts at a defect", "host": "monoclinic HfO₂", "formula": "HfO2", "space_group": "P2_1/c", "defect": "Ba on a site of Hf next to an interstitial F", "symbol": "Ba_Hf–F_i(-3)", "charge": -3, "series": ["Core-level shifts of Ba in monoclinic HfO₂", "Core-level shifts of F in monoclinic HfO₂", "Core-level shifts of the host's atoms around a guest on a site of Hf next to an interstitial F in monoclinic HfO₂"], "method": "Every value is calculated by DFT, and not measured, in the plane-wave PAW program VASP 6.6.1. The cell has 144 sites, on a lattice from r²SCAN in our DFT code, with one mean-value k-point, a cutoff of 410 eV and the PAW files Ba_sv, F, Hf_sv_GW and O. The start is the lowest state of this charge in an earlier search of many sites, shapes and spins, in r²SCAN and HSE06. Its relaxation is in the meta-GGA r²SCAN, as a closed shell. That state's bonds, charges and core levels are used to choose at most three atoms, within 5.5 Å of the defect. On that structure, r²SCAN, the screened hybrid HSE06 and the GGA PBEsol give each one's binding energy as the difference of two total energies (ΔSCF), without and with a whole core hole. Its electron leaves the cell, the valence electrons relax, and the atoms and the other core electrons are held. The hole has no spin, and there is no spin–orbit coupling. Such an energy holds a constant of the PAW file, so only its shift is given, from a reference in the same supercell. Our own code aligns each cell with the perfect one by its far atoms' core levels, and takes out the potential of a charged defect's images, as Kumagai and Oba's point charges (Phys. Rev. B 89, 195205) in the crystal's calculated static permittivity. Bader charges are from critic2, with the smooth valence density summed in the whole density's basins, so they can differ from all-electron ones. The warm-ups start from neutral atoms' density, which in a charged cell draws a harmless warning from VASP's mixer (BRMIX).", "definitions": "A positive shift is to a higher binding energy. It's that between two peaks of one sample, with one Fermi level, in the limit of few defects. A defect that moves the Fermi level also moves all the peaks together, which isn't counted. A charged defect's own potential is counted, with no screening by free carriers or by a nearby defect of the other sign. The initial-state part is from the Kohn–Sham core level in the ground state, and the screening part is the rest, which is negative where the electrons screen the hole better than at the reference. The final state is the one that an SCF with a closed shell reached, and there are no satellites, widths or intensities. Few atoms lie beside a dilute defect, so a shift doesn't show that its peak could be seen. A small v is a vacancy.", "lab_check": "This method missed its lab check, whose mark was a mean miss of 25%. On 36 shifts of a host's atom with one or two known bonds changed, r²SCAN's mean miss was 0.63 eV, or 56% of the measured shifts' mean size (59% in HSE06 and 52% in PBEsol). Of the 34 that were measured at 0.3 eV or more, it gave 33 the right sign and 1 almost no shift, but it gave the smaller shift of Si–H in silicon the wrong sign. All are lines of O, C, Si, Ge or As, so no metal's line was checked, and none was measured at a lone defect in a bulk crystal. They are of the same bond at a surface, at an interface or in a film, where its strain, screening and charge differ. Our shift was too large in 13 of the 14 where our defect was charged (mostly O–H), and too small in 15 of the 22 where it was neutral. On 6 shifts between two forms of a guest, mostly in heavily doped or implanted samples, r²SCAN's mean miss was 2.55 eV (89%), with every sign right. Most of that miss is from two shifts in SiO₂ between forms of opposite charge, which it made about 2.5 times too large.", "known_error": "In our tests in r²SCAN, a cell about twice as large moved 35 shifts at 16 charged defects by a mean 0.02 eV (1.5% of their mean size) and at most 0.08, and 12 shifts at 6 neutral ones by a mean 0.04 eV (6%) and at most 0.15, at a deep defect in silicon. A cutoff of 600 eV with harder PAW files for the light elements moved 20 shifts by a mean 0.01 eV (0.7%). Like atoms' core levels in the perfect cells differ by up to 0.04 eV, and mostly by under 0.01, so a shift of under 0.1 eV means little. Searching 61 defects again, with three times the random moves, found a lower state at 7 of their 183 stable charges (4%).", "lines": [{"line": "Ba 3d", "atom": "Ba2", "which": "the defect's own Ba", "neighbours_in_r²SCAN": "7 O at 2.39 to 2.65 Å and 1 F at 2.54 Å", "Bader_charge_in_r²SCAN_e": 1.57, "against": "the line of Ba_Hf(-2) in the same crystal", "shift_eV": {"r²SCAN": -0.05, "HSE06": -0.06, "PBEsol": -0.06}, "agreement_between_methods": "The three methods agree that it's within 0.1 eV of zero. They span 0.01 eV.", "parts_in_r²SCAN_eV": {"initial_state": -0.07, "screening": 0.02}, "alignment_and_images_included_in_r²SCAN_eV": -0.12, "reference_sites_in_r²SCAN": [{"neighbours": "7 O at 2.36 to 2.61 Å", "Bader_charge_e": 1.56}]}, {"line": "F 1s", "atom": "F3", "which": "the defect's own F", "neighbours_in_r²SCAN": "3 Hf at 2.19 to 2.59 Å, 7 O at 2.32 to 2.81 Å and 1 Ba at 2.54 Å", "Bader_charge_in_r²SCAN_e": -0.81, "against": "the line of F_O(+1) in the same crystal", "shift_eV": {"r²SCAN": -2.25, "HSE06": -2.31, "PBEsol": -2.14}, "agreement_between_methods": "The three methods agree on the sign. They span 0.17 eV, or 8% of their mean size.", "parts_in_r²SCAN_eV": {"initial_state": -2.12, "screening": -0.13}, "alignment_and_images_included_in_r²SCAN_eV": -0.69, "reference_sites_in_r²SCAN": [{"neighbours": "3 Hf at 2.15 to 2.28 Å and 6 O at 2.48 to 2.77 Å", "Bader_charge_e": -0.79}]}, {"line": "O 1s", "atom": "O1", "which": "part of the defect itself, on no site of O's own or sharing one", "neighbours_in_r²SCAN": "3 Hf at 1.97 to 2.81 Å, 2 O at 2.36 to 2.54 Å, 1 F at 2.47 Å and 1 Ba at 2.51 Å", "Bader_charge_in_r²SCAN_e": -1.28, "against": "the mean line of O's sites in the perfect crystal", "shift_eV": {"r²SCAN": -1.79, "HSE06": -1.83, "PBEsol": -1.71}, "agreement_between_methods": "The three methods agree on the sign. They span 0.12 eV, or 7% of their mean size.", "parts_in_r²SCAN_eV": {"initial_state": -1.7, "screening": -0.09}, "alignment_and_images_included_in_r²SCAN_eV": -0.5, "reference_sites_in_r²SCAN": [{"share": 0.5, "neighbours": "4 Hf at 2.14 to 2.25 Å", "Bader_charge_e": -1.35, "shift_from_the_mean_eV": 0.24}, {"share": 0.5, "neighbours": "3 Hf at 2.04 to 2.14 Å", "Bader_charge_e": -1.29, "shift_from_the_mean_eV": -0.24}]}], "structure_in_r²SCAN": {"shape": "One O lies between the sites, with 3 Hf at 1.97 to 2.81 Å, 2 O at 2.36 to 2.54 Å, 1 F at 2.47 Å and 1 Ba at 2.51 Å. One Ba lies on a 7-fold site of Hf, with 7 O at 2.39 to 2.65 Å and 1 F at 2.54 Å. One F lies between the sites, with 3 Hf at 2.19 to 2.59 Å, 7 O at 2.32 to 2.81 Å and 1 Ba at 2.54 Å. A 3-fold site of O is empty, 1.09 Å from the O, 1.83 Å from the Ba and 1.51 Å from the F. The empty site of O is of kind 2 of 2, which has 3 Hf at 2.04 to 2.14 Å in the perfect crystal.", "largest_force_eV_per_Å": 0.04, "triplet_above_the_closed_shell_at_this_structure_and_k_point_eV": 4.53, "nearest_and_most_shifted_atoms": {"columns": "atom, x, y and z (Å from the defect's middle), Bader charge (e), and initial-state shift (eV; Ba 3d, F 1s, Hf 4f and O 1s) from its own site in the perfect crystal, or for one of the defect's own atoms from its reference", "rows": ["O1 0.098 1.016 0.868 -1.28 -1.70", "Ba2 -1.360 -0.731 -0.199 +1.57 -0.07", "F3 1.080 -0.458 -0.853 -0.81 -2.12", "Hf4 1.331 1.692 -0.519 +2.63 -0.64", "Hf5 0.907 -0.372 2.179 +2.61 -0.63", "Hf6 1.752 -0.462 -3.038 +2.66 -0.27", "O7 2.517 -2.036 -1.756 -1.33 -0.59", "O8 3.049 0.614 -1.538 -1.35 -0.76", "O9 -0.415 0.838 3.165 -1.26 -0.77", "O10 0.634 1.189 -2.523 -1.30 -0.60", "O11 -0.412 -2.838 -0.823 -1.27 -1.26", "O12 -2.389 0.823 -1.748 -1.34 -0.93", "O13 -0.676 -1.616 2.049 -1.28 -1.09", "O14 2.587 0.599 1.123 -1.35 -0.69", "O15 1.991 -2.059 0.913 -1.35 -0.62", "O16 -2.854 0.827 1.215 -1.33 -0.89", "O17 -2.802 -2.063 -1.901 -1.35 -0.97", "O18 -3.250 -2.118 1.026 -1.35 -0.97"]}, "references": {"Ba_Hf(-2)": "One Ba lies on a 7-fold site of Hf, with 7 O at 2.36 to 2.61 Å.", "F_O(+1)": "One F lies on a 3-fold site of O, with 3 Hf at 2.15 to 2.28 Å and 6 O at 2.48 to 2.77 Å. The site of O that holds F is of kind 2 of 2, which has 3 Hf at 2.04 to 2.14 Å in the perfect crystal."}, "primitive_cell_Å": ["5.1136 0.0000 -0.0068", "0.0000 5.1816 0.0000", "-0.8647 0.0000 5.2237"], "supercell_matrix": [[-1, 2, -1], [1, 2, 1], [2, -1, -1]], "nearest_image_Å": 12.4}, "run_times": ["r²SCAN relaxation in VASP, with core levels and a triplet's single point, 2 runs (144 to 145 atoms): 765 to 2,510 s each on 16 vCPUs (Intel Xeon).", "r²SCAN relaxation of the perfect cell in VASP, with core levels and Bader charges (144 atoms): 341 s on 16 vCPUs (AMD EPYC).", "r²SCAN relaxation in VASP, with core levels, a triplet's single point and Bader charges (144 atoms): 707 s on 16 vCPUs (AMD EPYC).", "r²SCAN single point in VASP, and its Bader charges in critic2, 4 runs (144 to 145 atoms): 243 to 326 s each on 16 vCPUs (AMD EPYC, Intel Xeon).", "r²SCAN single points without a core hole and with each, in VASP, from a semilocal warm-up, 4 runs (144 to 145 atoms): 470 to 891 s each on 16 vCPUs (AMD EPYC, Intel Xeon).", "HSE06 single point without a core hole, in VASP, from a semilocal warm-up, 4 runs (144 to 145 atoms): 1,096 to 2,095 s each on 16 vCPUs (AMD EPYC, Intel Xeon).", "HSE06 single point with a core hole, in VASP, from a semilocal warm-up, 7 runs (144 to 145 atoms): 1,254 to 2,258 s each on 16 vCPUs (AMD EPYC, Intel Xeon).", "PBEsol single points without a core hole and with each, in VASP, from a semilocal warm-up, 4 runs (144 to 145 atoms): 282 to 549 s each on 16 vCPUs (AMD EPYC, Intel Xeon).", "PBEsol single point without a core hole, in VASP, from a semilocal warm-up (144 atoms): 222 s on 16 vCPUs (AMD EPYC)."]}